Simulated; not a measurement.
{"material": "amorphous SiO₂/largely crystalline HfO₂ with an oxide layer of 50% Cs and 50% Nb", "family": "dipole layers between amorphous silica and largely crystalline hafnia", "design": {"dopant": "Cs", "codopant": "Nb", "share": 50}, "added_cations_1e14_per_cm2": {"Cs": 3.63, "Nb": 3.63}, "method": "Learned potentials made this structure. NEP89 quenched the two films, and PET-MAD relaxed them, and then, with every mass set to 25 u, melted the middle of the stack at 5000 K, held it at 3200 K for 4.5 ps, cooled it to 1400 K in 9 ps and then to 100 K, and relaxed it. r²SCAN at 500 eV (PAW, Γ point, dipole correction) then relaxed it for up to 12 steps, towards 0.12 eV/Å. Atoms tagged 0 stayed where the potentials put them, and those tagged 2 moved as one body. The undoped stacks' and crystalline oxides' values were calculated beforehand in the DFT code, with the same PAW files. A threshold shift is the vacuum step of a blank, which is the same stack with a layer of HfO₂, less this stack's.", "check_against_measurements": "This method missed its check: for six elements, differences between mean shifts were 0.32 V off, where 0.25 was allowed and predicting no change gives 0.44. That supports a large change's direction, and not its size. The other quantities are unchecked. No measured shift was compared for Cs. No measured shift was compared for Nb.", "limits": "There is no silicon channel, gate metal or fixed charge, and the layer was put at the interface by hand. The potentials have no explicit long-range electrostatics. PET-MAD's energies favour large dipoles more than r²SCAN's do, so it probably exaggerates differences between layers. The slab's free faces can set its gap. The melt's height is fixed by an assumed volume for each oxide, which the added thickness mostly repeats.", "note": "This is one small glass. Its step scatters from glass to glass by 0.6 to 1.2 V, depending on the layer, so only the mean of many is a prediction. A state's shares are as the DFT code divides it among the atoms, and another division would give other shares.", "zero_of_the_shifts": "The blank only adds HfO₂ to HfO₂, which should shift nothing, yet its vacuum step lies 0.26 ± 0.05 V from that of the stack with no layer, for an unknown cause. So the zero of these shifts is unsure by about that much, and those from the blank were mostly more negative than the measured ones.", "threshold_shift_of_all_cells_V": {"mean": -1.12, "standard_error": 0.103, "cells": 126, "mean_from_the_stack_with_no_layer": -0.86}, "r2SCAN": {"vacuum_step_hafnia_less_silica_eV": -1.002, "slab_gap_eV": 2.387, "highest_filled_state_shares": {"O": 0.92, "Si": 0.05, "Hf": 0.0, "Nb": 0.0, "Cs": 0.02}, "lowest_empty_state_shares": {"O": 0.33, "Si": 0.0, "Hf": 0.08, "Nb": 0.6, "Cs": 0.0}, "threshold_shift_V": -0.624, "largest_force_left_eV_per_angstrom": 0.059, "dopants": {"Cs": {"effective_coordination_number": 6.0, "oxygen_bond_angstrom": 3.177, "share_of_its_oxygens_on_Si": 0.81, "share_of_its_oxygens_on_Hf": 0.1}, "Nb": {"effective_coordination_number": 4.37, "oxygen_bond_angstrom": 1.904, "share_of_its_oxygens_on_Si": 0.11, "share_of_its_oxygens_on_Hf": 0.67}}, "Si_O_Si_bridges": 43, "oxygens_on_one_Si": 9, "O_O_bonds": 0}, "structure_from_the_learned_potentials": {"cell_angstrom": [10.5, 10.5, 30.0], "elements": "O O O Si O Si Si Si O O O O O O Si O Si Si O O O O O O Si O Si O O Si Si Si O Si O O O Si Si O O O O O O O O Si O O O Si O Si O O O O O O Si O Si O Si O Si O Si O Si O O O O O O O Hf O O O O O O Hf Hf Hf O Hf O Hf O O Hf O O O O O O O O O O Hf O O Hf O O O O Hf O Hf Hf O O O O Hf O Hf O O Hf O O O Hf Hf O O Hf Hf Hf Hf O Hf Hf O O Hf O O Nb O O O O O Cs O O Cs Nb Cs O Nb Cs Nb O O", "tags": "10100011111111100111100011000101010111110011101110101110000000100111000011211211212212221111122212121121122211221111222221211221111121222221222111111111111111111111", "positions_angstrom": [[8.949, 6.875, 12.73], [4.009, 0.845, 5.678], [9.495, 9.476, 12.513], [4.506, 9.771, 5.793], [3.148, 3.468, 6.146], [2.521, 4.906, 6.742], [3.655, 4.972, 9.668], [8.635, 2.038, 9.688], [2.879, 1.999, 15.001], [9.801, 2.727, 15.287], [7.051, 1.762, 9.727], [1.424, 7.813, 9.432], [2.638, 5.842, 10.624], [7.749, 5.869, 9.79], [2.197, 0.652, 14.44], [4.399, 2.02, 8.039], [7.486, 9.611, 5.985], [3.838, 1.969, 9.625], [2.452, 0.443, 12.793], [2.531, 1.051, 10.148], [7.109, 0.205, 11.845], [7.993, 0.663, 5.844], [10.472, 0.589, 6.228], [8.596, 8.468, 5.57], [6.244, 0.648, 10.543], [8.867, 3.472, 10.464], [9.773, 7.464, 6.126], [3.448, 8.718, 5.082], [9.188, 4.302, 8.256], [1.968, 1.435, 11.613], [3.411, 1.947, 6.741], [9.054, 4.932, 9.725], [0.634, 7.739, 5.237], [8.741, 0.33, 12.045], [2.069, 1.305, 7.399], [0.834, 7.422, 11.892], [1.31, 3.285, 16.841], [9.706, 7.949, 11.892], [10.249, 2.893, 16.867], [9.34, 0.92, 10.649], [2.666, 6.396, 6.034], [0.243, 10.16, 8.624], [9.509, 8.338, 10.257], [3.335, 3.433, 10.031], [9.021, 1.407, 13.212], [9.349, 5.873, 6.054], [5.821, 9.856, 9.699], [1.222, 6.625, 10.517], [6.129, 7.223, 11.428], [8.902, 1.745, 8.122], [4.867, 1.47, 10.791], [9.834, 4.478, 6.767], [5.201, 5.221, 9.976], [9.592, 1.208, 14.714], [1.112, 2.64, 11.975], [1.863, 9.152, 6.922], [10.144, 7.732, 7.703], [6.03, 9.548, 5.212], [9.42, 3.087, 5.962], [0.948, 4.583, 6.916], [9.185, 1.55, 6.522], [3.348, 5.159, 8.1], [6.228, 6.529, 10.044], [7.209, 9.273, 7.548], [2.166, 7.961, 5.808], [0.586, 0.524, 14.698], [0.036, 8.578, 9.02], [10.476, 5.616, 10.16], [1.078, 0.036, 7.284], [4.611, 9.432, 7.391], [5.838, 8.989, 8.346], [5.655, 7.423, 8.734], [0.52, 9.636, 19.405], [2.948, 9.894, 15.169], [1.697, 4.33, 24.865], [3.233, 0.793, 17.571], [5.828, 7.687, 21.229], [4.136, 0.821, 24.915], [9.741, 0.812, 19.555], [8.279, 4.21, 20.702], [1.732, 2.583, 22.909], [5.758, 9.399, 19.41], [1.696, 0.83, 24.862], [6.948, 7.824, 24.866], [0.633, 0.845, 21.265], [5.573, 4.324, 23.392], [0.325, 4.326, 23.39], [8.242, 6.073, 24.49], [0.626, 4.449, 21.222], [7.063, 2.488, 20.737], [5.741, 5.957, 19.231], [1.939, 6.118, 20.802], [8.554, 6.296, 19.21], [4.138, 4.323, 24.916], [5.573, 0.822, 23.393], [9.386, 0.826, 24.918], [8.384, 0.828, 21.109], [1.734, 9.574, 22.908], [9.825, 1.427, 17.477], [9.389, 4.325, 24.916], [7.924, 1.928, 18.962], [0.595, 7.845, 21.283], [9.705, 2.578, 23.1], [8.439, 0.412, 15.553], [8.357, 7.853, 21.155], [8.24, 9.573, 24.491], [9.71, 9.578, 23.102], [4.457, 2.573, 23.102], [7.231, 9.584, 20.806], [2.938, 3.088, 19.024], [6.983, 6.075, 22.907], [9.708, 6.075, 23.096], [4.262, 7.85, 17.297], [3.124, 2.689, 16.923], [6.092, 6.215, 15.623], [9.829, 4.603, 19.443], [8.239, 2.575, 24.493], [4.458, 9.572, 23.1], [6.984, 9.569, 22.909], [6.948, 4.327, 24.863], [1.698, 7.824, 24.859], [4.672, 0.62, 19.256], [1.734, 6.072, 22.904], [9.769, 7.915, 19.721], [0.562, 6.247, 19.301], [4.458, 6.072, 23.1], [0.322, 0.828, 23.392], [5.404, 2.615, 19.432], [3.189, 4.336, 21.103], [5.801, 4.346, 21.203], [1.971, 9.655, 20.785], [1.839, 2.618, 20.754], [9.39, 7.823, 24.912], [8.547, 9.535, 19.182], [0.325, 7.824, 23.388], [5.576, 7.822, 23.393], [2.989, 6.072, 24.488], [2.988, 2.574, 24.491], [4.138, 7.822, 24.916], [7.186, 6.058, 20.74], [2.99, 9.571, 24.49], [6.982, 2.573, 22.91], [6.945, 0.823, 24.863], [4.535, 7.718, 19.597], [5.888, 0.65, 17.506], [5.82, 0.768, 21.16], [4.429, 4.344, 19.63], [3.272, 9.368, 19.079], [7.036, 2.856, 16.25], [3.092, 0.906, 20.622], [3.301, 6.004, 19.225], [3.347, 5.919, 15.216], [0.899, 4.839, 13.758], [3.109, 7.849, 21.034], [1.375, 8.592, 17.052], [7.083, 4.705, 13.096], [4.568, 6.022, 16.483], [8.648, 7.809, 15.62], [0.219, 2.661, 19.54], [2.938, 9.299, 17.034], [4.015, 8.047, 12.903], [7.513, 1.412, 17.055], [4.423, 4.24, 17.348], [9.494, 4.134, 17.55]]}, "structure_after_r2SCAN": {"cell_angstrom": [10.5, 10.5, 30.0], "elements": "O O O Si O Si Si Si O O O O O O Si O Si Si O O O O O O Si O Si O O Si Si Si O Si O O O Si Si O O O O O O O O Si O O O Si O Si O O O O O O Si O Si O Si O Si O Si O Si O O O O O O O Hf O O O O O O Hf Hf Hf O Hf O Hf O O Hf O O O O O O O O O O Hf O O Hf O O O O Hf O Hf Hf O O O O Hf O Hf O O Hf O O O Hf Hf O O Hf Hf Hf Hf O Hf Hf O O Hf O O Nb O O O O O Cs O O Cs Nb Cs O Nb Cs Nb O O", "tags": "10100011111111100111100011000101010111110011101110101110000000100111000011211211212212221111122212121121122211221111222221211221111121222221222111111111111111111111", "positions_angstrom": [[8.903, 6.957, 12.717], [4.009, 0.845, 5.678], [9.476, 9.545, 12.501], [4.506, 9.771, 5.793], [3.148, 3.468, 6.146], [2.521, 4.906, 6.742], [3.649, 5.004, 9.677], [8.589, 2.059, 9.671], [2.561, 2.408, 14.87], [9.427, 3.068, 15.136], [7.006, 1.762, 9.7], [1.405, 7.827, 9.43], [2.6, 5.859, 10.61], [7.725, 5.896, 9.781], [1.902, 1.027, 14.363], [4.399, 2.02, 8.039], [7.486, 9.611, 5.985], [3.818, 1.986, 9.619], [2.081, 0.804, 12.72], [2.434, 1.172, 10.097], [7.07, 0.193, 11.817], [7.993, 0.663, 5.844], [10.472, 0.589, 6.228], [8.596, 8.468, 5.57], [6.209, 0.646, 10.52], [8.779, 3.491, 10.449], [9.773, 7.464, 6.126], [3.448, 8.718, 5.082], [9.188, 4.302, 8.256], [1.726, 1.723, 11.444], [3.411, 1.947, 6.741], [9.015, 4.942, 9.724], [0.634, 7.739, 5.237], [8.694, 0.375, 12.017], [2.069, 1.305, 7.399], [0.796, 7.475, 11.868], [0.927, 3.684, 16.677], [9.677, 8.013, 11.875], [9.861, 3.304, 16.716], [9.308, 0.938, 10.62], [2.666, 6.396, 6.034], [0.243, 10.16, 8.624], [9.477, 8.379, 10.242], [3.398, 3.462, 10.066], [8.889, 1.53, 13.118], [9.349, 5.873, 6.054], [5.805, 9.845, 9.693], [1.182, 6.639, 10.512], [6.108, 7.287, 11.43], [8.902, 1.745, 8.122], [4.808, 1.411, 10.778], [9.834, 4.478, 6.767], [5.184, 5.268, 10.004], [9.308, 1.499, 14.677], [0.914, 2.994, 11.62], [1.863, 9.152, 6.922], [10.144, 7.732, 7.703], [6.03, 9.548, 5.212], [9.42, 3.087, 5.962], [0.948, 4.583, 6.916], [9.185, 1.55, 6.522], [3.348, 5.159, 8.1], [6.216, 6.562, 10.061], [7.209, 9.273, 7.548], [2.166, 7.961, 5.808], [0.322, 0.868, 14.756], [0.019, 8.588, 9.015], [10.428, 5.645, 10.163], [1.078, 0.036, 7.284], [4.611, 9.432, 7.391], [5.838, 8.989, 8.346], [5.655, 7.423, 8.734], [0.126, 10.064, 19.241], [2.708, 10.284, 15.049], [1.296, 4.769, 24.71], [2.811, 1.216, 17.441], [5.429, 8.118, 21.075], [3.735, 1.26, 24.76], [9.347, 1.241, 19.407], [7.865, 4.642, 20.529], [1.332, 3.022, 22.754], [5.359, 9.835, 19.269], [1.295, 1.269, 24.707], [6.548, 8.264, 24.711], [0.224, 1.275, 21.107], [5.173, 4.763, 23.237], [-0.075, 4.766, 23.235], [7.841, 6.512, 24.335], [0.21, 4.894, 21.058], [6.663, 2.925, 20.58], [5.342, 6.387, 19.063], [1.53, 6.554, 20.647], [8.148, 6.729, 19.059], [3.738, 4.762, 24.761], [5.173, 1.261, 23.238], [8.986, 1.265, 24.763], [7.983, 1.273, 20.958], [1.334, 10.014, 22.753], [9.443, 1.849, 17.348], [8.989, 4.764, 24.76], [7.516, 2.347, 18.803], [0.186, 8.28, 21.123], [9.304, 3.017, 22.945], [8.104, 0.737, 15.476], [7.956, 8.291, 20.997], [7.839, 10.012, 24.336], [9.309, 10.017, 22.947], [4.056, 3.012, 22.947], [6.833, 10.026, 20.656], [2.533, 3.503, 18.886], [6.583, 6.514, 22.751], [9.307, 6.514, 22.941], [3.902, 8.254, 17.193], [2.748, 3.106, 16.8], [5.872, 6.611, 15.603], [9.424, 5.037, 19.282], [7.838, 3.014, 24.338], [4.058, 10.011, 22.945], [6.584, 10.008, 22.754], [6.548, 4.766, 24.707], [1.297, 8.263, 24.704], [4.271, 1.05, 19.119], [1.334, 6.511, 22.748], [9.362, 8.349, 19.566], [0.159, 6.681, 19.136], [4.058, 6.512, 22.944], [-0.078, 1.268, 23.237], [5.006, 3.048, 19.293], [2.779, 4.76, 20.965], [5.389, 4.796, 21.046], [1.563, 10.086, 20.631], [1.435, 3.047, 20.601], [8.989, 8.262, 24.757], [8.14, 9.981, 19.032], [-0.075, 8.263, 23.232], [5.176, 8.261, 23.238], [2.589, 6.511, 24.333], [2.588, 3.013, 24.336], [3.738, 8.261, 24.761], [6.781, 6.495, 20.576], [2.589, 10.01, 24.335], [6.581, 3.012, 22.754], [6.545, 1.263, 24.707], [4.131, 8.153, 19.463], [5.448, 1.096, 17.358], [5.418, 1.204, 21.01], [4.025, 4.773, 19.49], [2.877, 9.797, 18.947], [6.706, 3.216, 16.068], [2.678, 1.336, 20.478], [2.897, 6.433, 19.099], [3.165, 6.348, 15.05], [0.782, 5.008, 13.688], [2.702, 8.284, 20.894], [1.023, 9.013, 16.873], [6.915, 4.871, 13.24], [4.308, 6.439, 16.388], [8.48, 8.095, 15.469], [-0.183, 3.099, 19.391], [2.589, 9.708, 16.905], [3.944, 8.44, 12.696], [7.119, 1.78, 16.917], [4.048, 4.656, 17.243], [9.115, 4.561, 17.377]]}, "run_times": ["melt and quench of 2 cells with the learned potential PET-MAD, 64 runs (164 atoms): 2,175 to 7,073 s each on 4 vCPUs (AMD EPYC, Intel Xeon).", "r²SCAN relaxation, 127 runs (164 atoms): 113 to 1,420 s each on 16 vCPUs (AMD EPYC, Intel Xeon).", "HSE06 single point, 4 runs (164 atoms): 481 to 994 s each on 16 vCPUs (AMD EPYC, Intel Xeon)."]}